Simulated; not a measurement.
{"formula": "CoTiTeO6", "space_group": "P-31c", "property": "orbital make-up of the electronic states", "method": {"name": "r²SCAN+U (U = 2.3 eV on Co and 1.4 eV on Ti), with Löwdin's projections of the states", "program": "our DFT code", "known_error": "In our tests on eleven compounds of Cr to Ni, VASP's U, which acts on other orbitals than our DFT code's, gave the d states 1 to 9 points more of the valence edge, in one made the lowest empty state another band's, and moved the d states' centre up by up to 0.4 eV and the anion's p down by up to 0.6 in the five where those were compared, while another choice of orbitals often changes a share by 10 to 60% of itself."}, "notes": ["Our DFT code projects the states on free atoms' orbitals, made orthogonal by Löwdin's method, and our own script averages over energy, so counts and shares are approximate.", "A shell's centre is the mean energy of the middle 80% of its filled states, over all its element's atoms, and its marks are the means around their 10% and 90% points. Its count includes its share of the bonds, so a formally empty shell has one too.", "What a shell has below the lowest energy that is counted, as in the 2s bands of N, O and F, is left out, so its count can be short.", "Energies are from the valence-band top, and states are counted down to −12 eV, or −17 for Te 5s. A shell may have gaps between its marks, so its centre is a mean and needn't be a level. Weight in a distant band can pull a mark far out, and the centre too.", "The U lowers the filled states of the shell that it acts on and raises the empty ones, so these figures depend on its size.", "The shares of the highest filled and the lowest empty state are means over any states that are degenerate with them. Those within 0.3 eV can differ, since a flatter band nearby can outweigh that state.", "The rest of the states lies in shells that aren't named, such as most elements' outer s, or in no orbital, as between the atoms. Most metals' empty p shells aren't projected on, so their neighbours' counts and shares take in part of that weight.", "These states are calculated without spin–orbit coupling, which would split Te 5p.", "The remaining notes are on the crystal's structure and ground state.", "In our tests on oxides, the gap in r²SCAN with a U missed measured ones by 0.5 eV on average, and was about as often too wide as too narrow.", "r²SCAN+U can choose the wrong magnetic order, or give one to a crystal that really has none."], "caution": "The crystal's structure or ground state is in some doubt; see the notes after the results.", "structure": {"cell": {"a": 5.093, "c": 8.925}, "sites": [["Co", "2b", 0, 0, 0], ["Ti", "2c", "1/3", "2/3", 0.25], ["Te", "2d", "2/3", "1/3", 0.25], ["O", "12i", 0.006, 0.358, 0.6333]], "relaxed_in": "r²SCAN+U (U = 2.3 eV on Co and 1.4 eV on Ti)", "starting_structure": "a calculated one from the Alexandria database"}, "values": {"filled_shells": {"Co 3d": {"electrons_per_atom": 7.1, "centre_eV": -2.23, "lower_mark_eV": -4.6, "upper_mark_eV": -0.1}, "Ti 3d": {"electrons_per_atom": 1.8, "centre_eV": -3.34, "lower_mark_eV": -5.9, "upper_mark_eV": -1.2}, "Te 5s": {"electrons_per_atom": 0.7, "centre_eV": -9.51, "lower_mark_eV": -9.7, "upper_mark_eV": -7.7}, "Te 5p": {"electrons_per_atom": 1.2, "centre_eV": -5.66, "lower_mark_eV": -6.2, "upper_mark_eV": -3.6}, "O 2p": {"electrons_per_atom": 5.0, "centre_eV": -2.75, "lower_mark_eV": -5.7, "upper_mark_eV": -0.7}}, "shares_within_0.3_eV_of_the_valence_band_top_percent": {"Co 3d": 63, "O 2p": 34, "Ti 3d": 2, "the rest": 1}, "shares_within_0.3_eV_of_the_conduction_band_bottom_percent": {"Ti 3d": 61, "O 2p": 16, "Te 5s": 14, "Co 3d": 1, "the rest": 8}, "shares_of_the_highest_filled_state_percent": {"Co 3d": 55, "O 2p": 42, "Ti 3d": 2, "the rest": 1}, "shares_of_the_lowest_empty_state_percent": {"Ti 3d": 64, "Te 5s": 14, "O 2p": 13, "the rest": 9}}, "ground_state": {"method": "r²SCAN+U", "program": "our DFT code", "energy_above_hull_meV_per_atom": 51, "magnetic_order": "antiferromagnetic"}, "notes_on_the_results": {"notes": ["The remaining notes are on the crystal's structure and ground state.", "The electrons with a U may settle in several states, and this is the lowest that a search found in this cell."]}, "run_times": {"this_property": ["Our DFT code, r²SCAN+U single point with density of states (18 atoms, 108 k-points, 1,183-point k-mesh for the density of states, spin-polarised): 51 s on 16 vCPUs (AMD EPYC)."]}}